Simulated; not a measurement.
{"formula": "NaV2O5", "space_group": "Pmn2_1", "property": "band gap and magnetic moments under pressure", "method": {"name": "r²SCAN+U (U = 1 eV on V), from cells of slightly less and more volume with the shape and atoms relaxed, at 0 K", "program": "dft", "known_error": "In our tests of r²SCAN on nine mostly stiff crystals without moments, the gap's dE/d ln V was on average 1.0 eV from the measured one and its dE/dP 7 meV per GPa, though a soft crystal's error per GPa can be many times that, and those tests say nothing of a magnet's slopes."}, "notes": ["The remaining notes are on the crystal's structure and ground state.", "r²SCAN+U can choose the wrong magnetic order, or give one to a crystal that really has none.", "A U can give moments to a compound with one d electron that really has none, as it does the metal SrVO₃, and VO₂, whose ions really pair."], "caution": "Some of these results are doubtful; see the notes after them.", "values": {"gap_slope_with_pressure_meV_per_GPa": -21.9, "gap_slope_with_log_volume_eV": 0.81, "least_direct_gap_slope_with_log_volume_eV": 1.04, "log_moment_slope_with_log_volume": -0.26, "hydrostatic_bulk_modulus_GPa": 37.0}, "structure": {"cell": {"a": 3.592, "b": 4.828, "c": 11.264}, "sites": [["Na", "2a", 0, 0.1389, 0], ["V", "2a", 0, 0.388, 0.3529], ["V", "2a", 0, 0.3943, 0.6556], ["O", "2a", 0, 0.0567, 0.372], ["O", "2a", 0, 0.0639, 0.6392], ["O", "2a", 0, 0.4834, 0.8268], ["O", "2a", 0, 0.4901, 0.1825], ["O", "2a", 0, 0.5211, 0.5087]], "relaxed_in": "r²SCAN+U (U = 1 eV on V)", "starting_structure": "a calculated one from the Materials Project"}, "ground_state": {"method": "r²SCAN+U", "program": "dft", "energy_above_hull_meV_per_atom": 0, "band_gap_eV": 1.04, "magnetic_order": "antiferromagnetic"}, "notes_on_the_results": {"notes": ["With 2% less and more volume (steps of 0.02 in ln V), and the shape and atoms relaxed, in the same magnetic order, the pressure changes by +0.77 and −0.71 GPa, which is a bulk modulus of 37.0 GPa. Each 1% of volume changes a by 0.00%, b by 0.90% and c by 0.11%.", "The r²SCAN+U gap changes by −16 meV when squeezed and by +17 meV when stretched, so dE/d ln V is 0.81 eV and dE/dP is −21.9 meV per GPa.", "The least direct gap changes by −21 meV when squeezed and by +21 meV when stretched, so its dE/d ln V is 1.04 eV and its dE/dP is −28.0 meV per GPa.", "The integral of the spin density's size, which is 0.18 μB per atom, changes by +0.54% when squeezed and by −0.51% when stretched, so d ln m/d ln V is −0.26.", "A slope of under 1 eV in the volume is within the method's error, so even its sign is unsure."]}, "run_times": {"this_property": ["r²SCAN+U relaxation in a fixed cell, 7 runs (32 atoms, 108 k-points, spin-polarised): from 54 s (2 steps) to 2.3 min (6 steps) on 16 vCPUs, summing to 13 min.", "r²SCAN+U single point with band energies, 3 runs (32 atoms, 108 k-points, bands at 37 k-points, spin-polarised): 40 to 66 s each on 16 vCPUs (AMD EPYC), summing to 2.6 min.", "Together these used 4.2 vCPU-hours."]}}